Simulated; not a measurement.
{"formula": "NH4CH2O2N", "space_group": "Ibam", "property": "band gap under pressure", "method": {"name": "r²SCAN+rVV10, from cells of slightly less and more volume with the shape and atoms relaxed, at 0 K", "program": "dft", "known_error": "In our tests of r²SCAN on nine mostly stiff crystals without moments, the gap's dE/d ln V was on average 1.0 eV from the measured one and its dE/dP 7 meV per GPa, though a soft crystal's error per GPa can be many times that."}, "notes": ["Its molecules, chains or layers are only weakly bound to one another, so the modulus, and any slope per GPa, is rough.", "The remaining notes are on the crystal's structure and ground state.", "In a crystal of molecules, the gap in r²SCAN+rVV10 was typically 35 to 45% narrower than by G₀W₀ in our tests."], "caution": "Some of these results are doubtful; see the notes after them.", "values": {"gap_slope_with_pressure_meV_per_GPa": 165, "gap_slope_with_log_volume_eV": -4.11, "least_direct_gap_slope_with_log_volume_eV": -3.91, "hydrostatic_bulk_modulus_GPa": 24.9}, "structure": {"cell": {"a": 9.282, "b": 9.738, "c": 7.429}, "sites": [["C", "8j", 0.0289, 0.2225, 0], ["H", "8j", 0.1034, 0.9473, 0], ["H", "8j", 0.1914, 0.7863, 0], ["H", "16k", 0.1222, 0.4439, 0.1611], ["H", "16k", 0.2499, 0.0661, 0.177], ["O", "8j", 0.0272, 0.3531, 0], ["O", "8j", 0.1447, 0.151, 0], ["N", "8f", 0.314, 0, 0.25], ["N", "8j", 0.0995, 0.8433, 0]], "relaxed_in": "r²SCAN+rVV10", "starting_structure": "a calculated one from the Materials Project"}, "ground_state": {"method": "r²SCAN+rVV10", "program": "dft", "energy_above_hull_meV_per_atom": 0, "band_gap_eV": 5.53, "magnetic_order": "none"}, "notes_on_the_results": {"notes": ["With 2% less and more volume (steps of 0.02 in ln V), and the shape and atoms relaxed, the pressure changes by +0.53 and −0.47 GPa, which is a bulk modulus of 24.9 GPa. Each 1% of volume changes a by 0.15%, b by 0.16% and c by 0.68%.", "The r²SCAN+rVV10 gap changes by +82 meV when squeezed and by −82 meV when stretched, so dE/d ln V is −4.11 eV and dE/dP is 165.0 meV per GPa.", "The least direct gap changes by +79 meV when squeezed and by −78 meV when stretched, so its dE/d ln V is −3.91 eV and its dE/dP is 157.0 meV per GPa.", "In this method a strain lowers the structure's energy, so it is mechanically unstable, and these results are for it with its symmetry kept."]}, "run_times": {"this_property": ["r²SCAN+rVV10 relaxation in a fixed cell, 8 runs (44 atoms, 5×5×5 k-mesh): from 8 s (1 step) to 21 s (6 steps) on 16 vCPUs, summing to 1.9 min.", "r²SCAN+rVV10 single point with band energies, 3 runs (44 atoms, bands at 38 k-points): from 5 s (3×3×3 k-mesh) to 11 s (32 k-points) on 16 vCPUs, summing to 22 s.", "Together these used 36 vCPU-minutes."]}}